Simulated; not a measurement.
{"formula": "LaAuSn", "space_group": "P6_3/mmc", "property": "orbital make-up of the electronic states", "method": {"name": "r²SCAN, with Löwdin's projections of the states", "program": "our DFT code", "known_error": "In our tests on 61 crystals, our DFT code and VASP agreed within 0.05 eV on a centre and 1 point on a share nine times in ten, but another choice of orbitals often changes a share by 10 to 60% of itself, and typically moves a centre by 0.1 eV, or by 0.3 for an early metal's d and 0.7 for a metal's p."}, "notes": ["Our DFT code projects the states on free atoms' orbitals, made orthogonal by Löwdin's method, and our own script averages over energy, so counts and shares are approximate.", "A shell's centre is the mean energy of the middle 80% of its filled states, over all its element's atoms, and its marks are the means around their 10% and 90% points. Its count includes its share of the bonds, so a formally empty shell has one too.", "Energies are from the Fermi level, and states are counted down to −12 eV, or −17 for La 5d, Sn 5s and Sn 5p. A shell may have gaps between its marks, so its centre is a mean and needn't be a level. Weight in a distant band can pull a mark far out, and the centre too.", "Densities of states are of both spins, and are converged to about 5%, except beside narrow peaks and in dips. Those at the Fermi level are averaged over about 0.1 eV, so beside a steep edge they take in its tail.", "The rest of the states lies in shells that aren't named, such as most elements' outer s, or in no orbital, as between the atoms. Most metals' empty p shells aren't projected on, so their neighbours' counts and shares take in part of that weight.", "The d shell of La is wide enough to take in part of the neighbours' states, so its weight in the filled states and at the Fermi level can be too high.", "The f shell of La is empty in the free atom, so its count is mixed in from other states, and its weight in the filled states and at the Fermi level depends much on the projection.", "These states are calculated without spin–orbit coupling, which would split Au 5d and Sn 5p."], "caution": "Some of these results are doubtful; see the notes after them.", "structure": {"cell": {"a": 4.716, "c": 8.384}, "sites": [["La", "2a", 0, 0, 0], ["Au", "2c", "1/3", "2/3", 0.25], ["Sn", "2d", "1/3", "2/3", 0.75]], "relaxed_in": "r²SCAN", "starting_structure": "a calculated one from the Open Quantum Materials Database"}, "values": {"filled_shells": {"La 5d": {"electrons_per_atom": 2.0, "centre_eV": -2.67, "lower_mark_eV": -7.0, "upper_mark_eV": -0.8}, "La 4f": {"electrons_per_atom": 0.2, "centre_eV": -1.83, "lower_mark_eV": -5.3, "upper_mark_eV": -0.5}, "Au 5d": {"electrons_per_atom": 9.6, "centre_eV": -5.15, "lower_mark_eV": -5.9, "upper_mark_eV": -4.2}, "Sn 5s": {"electrons_per_atom": 1.4, "centre_eV": -7.8, "lower_mark_eV": -8.9, "upper_mark_eV": -3.5}, "Sn 5p": {"electrons_per_atom": 3.2, "centre_eV": -2.45, "lower_mark_eV": -5.8, "upper_mark_eV": -0.8}}, "states_at_the_fermi_level_per_eV_per_atom": 0.23, "mean_states_per_eV_per_atom_in_ranges_from_the_fermi_level": {"−1.5 to 0 eV": 0.54, "−0.3 to 0 eV": 0.078, "0 to 0.3 eV": 1.01, "0 to 1.5 eV": 0.9}, "shares_at_the_fermi_level_percent": {"La 5d": 68, "Sn 5p": 10, "Au 5d": 5, "La 4f": 4, "Sn 5s": 1, "the rest": 13}, "states_at_the_fermi_level_per_eV_per_atom_of_its_element": {"La 5d": 0.47, "La 4f": 0.029, "Au 5d": 0.034, "Sn 5s": 0.005, "Sn 5p": 0.066}}, "ground_state": {"method": "r²SCAN", "program": "our DFT code", "energy_above_hull_meV_per_atom": 18, "magnetic_order": "none"}, "notes_on_the_results": {"notes": ["Averaged over about 0.1 eV, the curve that gives the ranges' means has 0.398 at its own Fermi level, so the figures at the Fermi level depend much on how the states are smeared and sampled.", "Within 1.5 eV of the Fermi level the density of states, per eV and atom and averaged over about 0.1 eV, is highest (4.53) at the upper end of that range. Within 1.5 eV of the Fermi level it is lowest (0.071) at −0.20 eV.", "The remaining notes are on the crystal's structure and ground state.", "The crystal lies 18 meV per atom above another structure of this formula, one from the Materials Project in space group P6_3mc."]}, "run_times": {"this_property": ["Our DFT code, r²SCAN single point with density of states (6 atoms, 405 k-points, 2,048-point k-mesh for the density of states): 73 s on 4 vCPUs (Intel Xeon)."]}}